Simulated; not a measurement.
{"formula": "Sr2Ca6Mn8O21", "space_group": "P1", "property": "orbital make-up of the electronic states", "method": {"name": "r²SCAN+U (U = 1.7 eV on Mn), with Löwdin's projections of the states", "program": "our DFT code", "known_error": "In our tests on eleven compounds of Cr to Ni, VASP's U, which acts on other orbitals than our DFT code's, gave the d states 1 to 9 points more of the valence edge, in one made the lowest empty state another band's, and moved the d states' centre up by up to 0.4 eV and the anion's p down by up to 0.6 in the five where those were compared, while another choice of orbitals often changes a share by 10 to 60% of itself."}, "notes": ["Our DFT code projects the states on free atoms' orbitals, made orthogonal by Löwdin's method, and our own script averages over energy, so counts and shares are approximate.", "A shell's centre is the mean energy of the middle 80% of its filled states, over all its element's atoms, and its marks are the means around their 10% and 90% points. Its count includes its share of the bonds, so a formally empty shell has one too.", "What a shell has below the lowest energy that is counted, as in the 2s bands of N, O and F, is left out, so its count can be short.", "Energies are from the Fermi level, and states are counted down to −12 eV. A shell may have gaps between its marks, so its centre is a mean and needn't be a level. Weight in a distant band can pull a mark far out, and the centre too.", "The U lowers the filled states of the shell that it acts on and raises the empty ones, so these figures depend on its size.", "Densities of states are of both spins, and are converged to about 5%, except beside narrow peaks and in dips. Those at the Fermi level are averaged over about 0.1 eV, so beside a steep edge they take in its tail.", "The rest of the states lies in shells that aren't named, such as most elements' outer s, or in no orbital, as between the atoms. Most metals' empty p shells aren't projected on, so their neighbours' counts and shares take in part of that weight.", "The empty d shells of Sr and Ca are projected on for the shares, and not for the counts.", "The d shells of Sr and Ca are wide enough to take in part of the neighbours' states, so their weight at the Fermi level can be too high.", "The remaining notes are on the crystal's structure and ground state.", "r²SCAN+U can choose the wrong magnetic order, or give one to a crystal that really has none."], "caution": "The crystal's structure or ground state is in some doubt; see the notes after the results.", "structure": {"cell": {"a": 7.535, "b": 7.548, "c": 7.789, "alpha": 90.16, "beta": 93.13, "gamma": 90.5}, "sites": [["Sr", "1a", 0.005, 0.0012, -0.0061], ["Sr", "1a", 0.0226, 0.0093, 0.4808], ["Ca", "1a", 0.007, 0.4881, 0.4895], ["Ca", "1a", 0.4912, 0.5066, 0.9717], ["Ca", "1a", 0.4939, 0.0352, 0.9736], ["Ca", "1a", 0.5035, 0.0454, 0.4962], ["Ca", "1a", 0.4978, 0.5113, 0.4833], ["Ca", "1a", 1.0102, 0.4954, 0.9899], ["Mn", "1a", 0.2517, 0.7549, 0.7318], ["Mn", "1a", 0.259, 0.262, 0.2335], ["Mn", "1a", 0.263, 0.264, 0.7332], ["Mn", "1a", 0.283, 0.7609, 0.2431], ["Mn", "1a", 0.7274, 0.7567, 0.2286], ["Mn", "1a", 0.7483, 0.2644, 0.7399], ["Mn", "1a", 0.7552, 0.7523, 0.7519], ["Mn", "1a", 0.7616, 0.2612, 0.2419], ["O", "1a", 0.0107, 0.3008, 0.2334], ["O", "1a", 0.2024, 0.7219, 0.4692], ["O", "1a", 0.1993, 0.5028, 0.7613], ["O", "1a", 0.2991, 0.5105, 0.2041], ["O", "1a", 0.2454, 0.2377, 0.9755], ["O", "1a", 0.2515, 0.2846, 0.4888], ["O", "1a", 0.23, 0.009, 0.2557], ["O", "1a", 0.2895, 0.012, 0.7097], ["O", "1a", 0.296, 0.785, -0.0041], ["O", "1a", 0.5037, 0.7019, 0.7293], ["O", "1a", 0.5061, 0.3063, 0.7347], ["O", "1a", 0.512, 0.2257, 0.2379], ["O", "1a", 0.5336, 0.7889, 0.3568], ["O", "1a", 0.7154, 0.0074, 0.7607], ["O", "1a", 0.7818, 0.2307, 0.5027], ["O", "1a", 0.7952, 0.9981, 0.226], ["O", "1a", 0.7622, 0.2856, 0.9842], ["O", "1a", 0.7446, 0.5186, 0.2967], ["O", "1a", 0.8088, 0.5057, 0.7106], ["O", "1a", 0.7993, 0.7151, 0.0097], ["O", "1a", 1.0015, 0.8049, 0.7307]], "relaxed_in": "r²SCAN+U (U = 1.7 eV on Mn)", "starting_structure": "a calculated one from the Materials Project"}, "values": {"filled_shells": {"Mn 3d": {"electrons_per_atom": 4.9, "centre_eV": -4.37, "lower_mark_eV": -6.3, "upper_mark_eV": -1.5}, "O 2p": {"electrons_per_atom": 5.2, "centre_eV": -3.51, "lower_mark_eV": -5.9, "upper_mark_eV": -1.6}}, "states_at_the_fermi_level_per_eV_per_atom": 0.098, "mean_states_per_eV_per_atom_in_ranges_from_the_fermi_level": {"−1.5 to 0 eV": 0.18, "−0.3 to 0 eV": 0.097, "0 to 0.3 eV": 0.11, "0 to 1.5 eV": 0.095}, "shares_at_the_fermi_level_percent": {"Mn 3d": 48, "O 2p": 43, "Ca 3d": 1, "Sr 4d": 1, "the rest": 7}, "states_at_the_fermi_level_per_eV_per_atom_of_its_element": {"Sr 4d": 0.018, "Ca 3d": 0.006, "Mn 3d": 0.22, "O 2p": 0.073}}, "ground_state": {"method": "r²SCAN+U", "program": "our DFT code", "energy_above_hull_meV_per_atom": 101, "magnetic_order": "ferromagnetic", "kind_of_order_is_decided_in_this_method": false}, "notes_on_the_results": {"notes": ["Within 1.5 eV of the Fermi level the density of states, per eV and atom and averaged over about 0.1 eV, is highest (0.76) at the lower end of that range. Within 1.5 eV of the Fermi level it is lowest (0.042) at −1.00 eV.", "The remaining notes are on the crystal's structure and ground state.", "The crystal's relaxation moved far from the starting structure.", "The magnetic order is undecided, since the lowest states are too close to rank with confidence.", "The electrons with a U may settle in several states, and this is the lowest that a search found in this cell.", "The crystal comes out as a metal with its U, which suits insulators: a U favours moments, and an order of charges or orbitals that would open a gap can be missed."]}, "run_times": {"this_property": ["Our DFT code, r²SCAN+U single point with density of states, 2 runs (37 atoms, 5×5×5 k-mesh, 9×9×9 k-mesh for the density of states, spin-polarised): 23 to 25 min each on 16 vCPUs (AMD EPYC).", "Of these, the runs added for the analysis of the shells (methods run: r²SCAN+U) used 6.1 vCPU-hours.", "Of these, the runs added for the analysis of the Fermi level (methods run: r²SCAN+U) used 6.8 vCPU-hours.", "A calculation may also rest on runs that weren't added for it."]}}